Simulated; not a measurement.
{"formula": "Ca3ZnSc3S8", "space_group": "R-3m", "property": "electric field gradients and quadrupole couplings", "method": {"name": "r²SCAN", "program": "dft", "known_error": "In our tests on 74 crystals, 83 quadrupole couplings of various elements lay typically 10% from the measured ones, and within 25% four times in five, though small ones can be far off."}, "notes": ["The gradients are for atoms at rest. Vzz is the tensor's principal value of largest size. A coupling is the size of eQVzz/h, for the isotope's tabulated quadrupole moment Q (Stone, IAEA, INDC(NDS)-0833, 2021). A site's number counts its element's sites in the structure's order."], "caution": "Some of these results are doubtful; see the notes after them.", "structure": {"cell": {"a": 7.531, "c": 19.174}, "sites": [["Ca", "9d", 0.5, 0, 0.5], ["Zn", "3a", 0, 0, 0], ["Sc", "9e", 0.5, 0, 0], ["S", "6c", 0, 0, 0.2566], ["S", "18h", 0.1658, 0.8342, 0.0742]], "relaxed_in": "r²SCAN", "starting_structure": "a calculated one from the Alexandria database"}, "values": {"sites": {"Ca": {"Vzz_1e21_V_per_m2": -0.84, "asymmetry": 0.88, "isotope": "43Ca", "quadrupole_coupling_size_MHz": 0.834, "highest_NQR_line_MHz": 0.164}, "Zn": {"Vzz_1e21_V_per_m2": 0.22, "asymmetry": 0.0, "isotope": "67Zn", "quadrupole_coupling_size_MHz": 0.647, "highest_NQR_line_MHz": 0.194}, "Sc": {"Vzz_1e21_V_per_m2": 1.3, "asymmetry": 0.29, "Vzz_axis": "towards a neighbouring S", "isotope": "45Sc", "quadrupole_coupling_size_MHz": 6.9, "highest_NQR_line_MHz": 1.47}, "S1": {"Vzz_1e21_V_per_m2": 0.22, "asymmetry": 0.0, "isotope": "33S", "quadrupole_coupling_size_MHz": 0.362, "highest_NQR_line_MHz": 0.181}, "S2": {"Vzz_1e21_V_per_m2": -0.72, "asymmetry": 0.86, "isotope": "33S", "quadrupole_coupling_size_MHz": 1.22, "highest_NQR_line_MHz": 0.679}}}, "ground_state": {"method": "r²SCAN", "program": "dft", "energy_above_hull_meV_per_atom": 95, "magnetic_order": "none"}, "notes_on_the_results": {"notes": ["At Ca, Zn, S1 and S2, a coarser mesh of k-points may change the gradient by up to a quarter, or by 0.04 × 10²¹ V/m² where it is small.", "Where the asymmetry is near 1, Vzz's sign and axis say little.", "The remaining notes are on the crystal's structure and ground state.", "The ground state's Fermi level lies about 0.5 eV above a gap of about 1.3 eV, with 1 electron between them for every 15 atoms."]}, "run_times": {"this_property": ["r²SCAN single point with electric field gradients, 2 runs (15 atoms): 8 s (7×7×7 k-mesh) and 10 s (9×9×9 k-mesh) on 16 vCPUs (AMD EPYC)."]}}